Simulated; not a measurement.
{"formula": "NbN", "space_group": "P6_3/mmc", "property": "Seebeck coefficient against doping and temperature", "of": {"carriers": "electrons"}, "method": {"name": "Boltzmann equation at a constant relaxation time, on HSE06's bands with spin–orbit coupling, as our own script fitted them to its levels and r²SCAN's", "program": "The DFT code and BoltzTraP2 26.3.1", "known_error": "In our tests on five undoped semimetals at 300 K, it had the wrong sign in two, and missed the measured coefficients by 8 to 79 μV/K, while it gave another, Fe₂VAl, a false gap of about 1 eV. In later tests with the DFT code on ScAs and WSi₂, whose bands overlap by over 1 eV, it had the right signs, and missed their small coefficients by up to 7 μV/K. Our only test on a doped crystal whose bands overlap by over 0.1 eV in r²SCAN was Cu₃SbSe₄, which is really a semiconductor, and there it missed measured coefficients by up to 370 μV/K."}, "notes": ["Each mass is that of one parabolic band with as many electrons and the same conductivity or Seebeck coefficient. Those are of the electrons alone, and count the undoped crystal's own among them.", "The values without an axis are for grains of all orientations side by side.", "While one sign of carrier conducts, the coefficient depends on how the relaxation time changes with energy, and not on its length. The second set of values has scattering in proportion to the density of states, which in doped crystals missed measurements by more, nearly always falling short, and sometimes had the wrong sign. Among undoped semimetals it had the measured sign in CoSi, NbP, NbAs, TaAs and ScAs, but on r²SCAN's bands not in Fe₂VAl.", "Doping only moves the Fermi level in the static crystal's bands, which is crude at 10²¹ per cm³. Phonon drag and polarons are left out, and whether the crystal can be so doped or so heated isn't calculated.", "The remaining notes are on the crystal's structure and ground state.", "A real form can lie above another if it is made at high pressure or temperature. DFT can also misrank two forms, as r²SCAN puts rutile above anatase, and hcp Co above bcc."], "caution": "Some of these results are doubtful; see the notes after them.", "structure": {"cell": {"a": 2.97, "c": 5.58}, "sites": [["Nb", "2c", "1/3", "2/3", 0.25], ["N", "2a", 0, 0, 0]], "relaxed_in": "r²SCAN", "starting_structure": "a measured one from the Crystallography Open Database"}, "values": {"net_doping_per_cm3": [1e+18, 1e+19, 1e+20, 1e+21], "seebeck_coefficient_microvolt_per_K": {"300 K": [7, 7, 7, 6], "600 K": [14, 14, 14, 12], "900 K": [20, 20, 20, 16]}, "seebeck_coefficient_with_scattering_by_density_of_states_microvolt_per_K": {"300 K": [-4, -4, -4, -4], "600 K": [-8, -8, -8, -9], "900 K": [-14, -14, -14, -16]}, "seebeck_coefficient_by_axis_microvolt_per_K": {"a": {"300 K": [4, 4, 4, 3], "600 K": [8, 8, 7, 5], "900 K": [11, 11, 10, 6]}, "c": {"300 K": [11, 11, 11, 11], "600 K": [22, 22, 22, 21], "900 K": [33, 33, 33, 31]}}, "conductivity_over_relaxation_time_1e18_per_ohm_m_s": {"300 K": [180, 180, 180, 170], "600 K": [180, 180, 180, 170], "900 K": [180, 180, 180, 170]}, "conductivity_over_relaxation_time_by_axis_1e18_per_ohm_m_s": {"a": {"300 K": [150, 150, 150, 150], "600 K": [160, 160, 160, 150], "900 K": [160, 160, 160, 150]}, "c": {"300 K": [240, 240, 230, 210], "600 K": [240, 240, 230, 210], "900 K": [240, 240, 230, 210]}}, "undoped_seebeck_coefficient_microvolt_per_K": {"300 K": 7, "600 K": 14, "900 K": 20}, "undoped_seebeck_coefficient_with_scattering_by_density_of_states_microvolt_per_K": {"300 K": -4, "600 K": -8, "900 K": -14}, "undoped_seebeck_coefficient_by_axis_microvolt_per_K": {"a": {"300 K": 4, "600 K": 8, "900 K": 11}, "c": {"300 K": 11, "600 K": 22, "900 K": 33}}, "undoped_conductivity_over_relaxation_time_1e18_per_ohm_m_s": {"300 K": 180, "600 K": 180, "900 K": 180}, "undoped_conductivity_over_relaxation_time_by_axis_1e18_per_ohm_m_s": {"a": {"300 K": 150, "600 K": 160, "900 K": 160}, "c": {"300 K": 240, "600 K": 240, "900 K": 240}}, "undoped_carriers_of_each_sign_per_cm3": {"300 K": 2.2e+21, "600 K": 2.2e+21, "900 K": 2.3e+21}, "fermi_level_above_the_conduction_band_bottom_eV": {"300 K": [0.9, 0.9, 0.91, 0.99], "600 K": [0.91, 0.91, 0.92, 0.99], "900 K": [0.92, 0.92, 0.93, 1.0]}, "conductivity_mass_in_electron_masses": {"300 K": [0.73, 0.73, 0.73, 0.74], "600 K": [0.73, 0.73, 0.73, 0.74], "900 K": [0.73, 0.73, 0.73, 0.75]}, "seebeck_mass_in_electron_masses": {"300 K": [0.64, 0.64, 0.65, 0.67], "600 K": [0.65, 0.65, 0.65, 0.67], "900 K": [0.65, 0.65, 0.65, 0.67]}, "overlap_of_these_bands_eV": 1.39}, "ground_state": {"method": "r²SCAN", "program": "dft", "energy_above_hull_meV_per_atom": 27, "magnetic_order": "none"}, "notes_on_the_results": {"notes": ["The bands are r²SCAN's, corrected by a fit to HSE06's own levels at 72 k-points. Near the edges the fit misses a point that is left out of it by about 2 meV, on average.", "The bands have an overlap of 1.39 eV, against an overlap of 1.43 eV in r²SCAN with spin–orbit coupling. A narrow gap or an overlap can change much with the method, and these results with it.", "Within 0.3 eV of their bottom, the conduction bands have minima at a point near k = (0.03, 0, 0) (one valley). Here k is in the reciprocal axes of the conventional cell. Valleys with a barrier of under 15 meV between them count as one.", "BoltzTraP2 interpolated the bands from 564 k-points that symmetry leaves distinct, and misses further points in and around the overlap by about 2 meV.", "If the real crystal has a gap, even HSE06 may leave it too narrow or closed, since the structure was relaxed without one, which can move the bonds that set it.", "The undoped crystal's own electrons and holes change the coefficient by 10 μV/K or more up to 10²¹ per cm³ at 300 K, up to 10²¹ at 600 K and up to 10²¹ at 900 K, and the second set's often at heavier doping and lower temperature too. Those values, of which some even have their sign reversed, hang on the overlap, and on giving electrons and holes the same relaxation time.", "The undoped values hang on the overlap, and the coefficient above all on the assumption that electrons and holes have the same relaxation time. At 300, 600 and 900 K the two sets disagree even in its sign, so the bands alone don't settle it.", "No doping that was calculated gives the coefficient the carriers' own sign, so they have no power factor.", "The remaining notes are on the crystal's structure and ground state.", "The crystal lies 27 meV per atom above another structure of this formula, one built by analogy with a form of TaN, in space group P-62m."]}, "run_times": {"this_property": ["r²SCAN+SOC single point with band energies, 4 runs (4 atoms, 1,568 k-points): from 10 s (bands at 24 k-points) to 13 s (bands at 75 k-points) on 4 vCPUs (AMD EPYC), summing to 47 s.", "r²SCAN+SOC single point with band energies, 2 runs (4 atoms, 1,568 k-points): 6 s (bands at 245 k-points) and 24 s (bands at 274 k-points) on 16 vCPUs.", "Gaussian-process model of a hybrid's correction to the bands, 3 runs: 1 to 2 s each on 4 vCPUs (AMD EPYC), summing to 5 s.", "HSE06+SOC single point with band energies, 2 runs (4 atoms, 196 k-points, light settings): 2.6 min (bands at 20 k-points) and 3.3 min (bands at 28 k-points) on 16 vCPUs (AMD EPYC).", "BoltzTraP2, band interpolation and Boltzmann transport (4 atoms, 6 bands, 564 irreducible k-points): 16 s on 4 vCPUs (AMD EPYC).", "BoltzTraP2, band interpolation and search for valleys (4 atoms, 6 bands, 564 irreducible k-points): 11 s on 4 vCPUs (AMD EPYC).", "Together these used 1.8 vCPU-hours."]}}